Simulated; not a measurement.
{"formula": "PrBi2O4I", "space_group": "P4/mmm", "property": "large polarons", "method": {"name": "r²SCAN, by Fröhlich's model and Feynman's solution of it, from the band masses, the Born charges and the vibrations at Γ", "program": "our DFT code", "known_error": "In our tests on six simple semiconductors and halides, the electrons' coupling lay within 20% of the value that follows from measurements in five (listed by Devreese, arXiv:cond-mat/0004497) and was half of it in CuCl (whose measured phonon we took from memory), and holes, edges of d or f bands and compounds of Pb, Bi or Po weren't tested; none of those tests used our PAW files with 4f in the core."}, "notes": ["Spin–orbit coupling is left out. Where an edge is made of the levels of Bi or I, other than s levels, it can change that carrier's mass severalfold, and the other values change with the mass.", "With 4f held in the core, the band edges are those of the other electrons, and the real crystal may have a 4f level between them.", "Masses are in electron masses, at the polar phonons' energy from each band edge, and α is the Fröhlich coupling. The model leaves out short-range forces, which can trap a carrier whatever its α.", "The remaining notes are on the crystal's structure and ground state.", "Pr is calculated as trivalent, with its 4f electrons held in the core, so their moment and levels are left out. Its PAW file is pslibrary's, regenerated with an added f projector that was set by agreement with VASP.", "Pr's filled 4f level can really lie above the anions' bands, and narrow the gap greatly.", "The gap in r²SCAN is typically 20 to 30% too narrow, by our tests."], "values": {"electron_frohlich_coupling": 1.32, "electron_polaron_binding_meV": 52, "electron_polaron_mass_m_e": 0.31, "hole_frohlich_coupling": 3.12, "hole_polaron_binding_meV": 124, "hole_polaron_mass_m_e": null, "mean_longitudinal_polar_phonon_meV": 40}, "structure": {"cell": {"a": 3.993, "c": 9.766}, "sites": [["Pr", "1a", 0, 0, 0], ["Bi", "2h", 0.5, 0.5, 0.2598], ["O", "4i", 0, 0.5, 0.1519], ["I", "1b", 0, 0, 0.5]], "relaxed_in": "r²SCAN", "starting_structure": "a measured one from the Crystallography Open Database"}, "ground_state": {"method": "r²SCAN", "program": "our DFT code", "energy_above_hull_meV_per_atom": 0, "magnetic_order_without_4f_moments": "none"}, "notes_on_the_results": {"notes": ["ε∞ is 6.08 and ε₀ is 31.9, and 1/ε∞ − 1/ε₀, as a mean over directions, is 0.132. The longitudinal polar modes that screen most lie between 10 and 62 meV. One mean stands for them only roughly.", "Electrons, at Γ: the conductivity mass is 0.24, and α uses ⟨√m⟩² = 0.25. Summed over the polar modes, α is 1.32, and with a mean phonon of 39 meV the length √(ħ/2mω) is 19.7 Å. The polaron is bound by 52.4 meV, and its mass is 0.31. By direction and band, the masses run from about 0.18 to 0.56 or more, so one mass stands for them only roughly.", "Holes, at X: the conductivity mass is 0.79, and α uses ⟨√m⟩² = 1.4. Summed over the polar modes, α is 3.12, and with a mean phonon of 38 meV the length √(ħ/2mω) is 8.5 Å. The polaron is bound by 124 meV, and its mass is 2.7. With the band's anisotropy, the coupling adds to the polaron's mass, to first order, as α = 5.24 would in a round band. By direction and band, the masses run from about 0.26 to 41 or more, so one mass stands for them only roughly. The band is no ellipsoid, and by a rough estimate its warping could change the polaron's mass by over a fifth. So the polaron's mass counts as no value.", "Each band within 0.12 eV of an edge is calculated out to 0.4 Å⁻¹ from it, and interpolated smoothly between the calculated directions. The conductivity mass is from the carriers' mean squared speed in those bands, by Boltzmann's weights. Their kT is set to two fifths of the phonons' energy, so that a parabolic band's current would be carried at that energy.", "For the coupling and the range of masses, a band is taken as a parabola in each direction, which understates α and the polaron's mass where it flattens further out. Where it doesn't reach the phonons' energy, the parabola is fitted where it comes nearest to that, and is rough. In the coupling, a split-off band counts by its Boltzmann factor at 300 K, or is left out if it's over 0.04 eV away and flat in some direction. A polaron's mass is the conductivity mass times the factor that Feynman's whole solution gives for the ellipsoid that best fits its band."]}, "run_times": {"this_property": ["Our DFT code, r²SCAN DFPT Γ-point phonons, permittivity and Born charges with their ground state (8 atoms, 100 k-points, 400-point k-mesh for the field's response in a reduced basis, 864-point k-mesh for the sum of the electric susceptibility): 2.5 min on 16 vCPUs (AMD EPYC).", "Our DFT code, r²SCAN single point with band energies, 2 runs (8 atoms, 64 k-points): 13 s (bands at 49 k-points) and 13 s (bands at 56 k-points) on 4 vCPUs (AMD EPYC).", "Our DFT code, r²SCAN single point with band energies (8 atoms, 64 k-points, bands at 169 k-points): 11 s on 16 vCPUs (Intel Xeon).", "Together these used 44 vCPU-minutes."]}}